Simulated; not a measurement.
{"material": "amorphous Ta₉₃Al₇ oxide", "family": "amorphous high-κ oxides", "design": {"base": "Ta", "second": "Al", "second_percent": 7, "third": null, "third_percent": 0, "fourth": null, "fourth_percent": 0, "nitrogen": 0}, "nominal_atomic_percent": {"Al": 2.04, "O": 70.85, "Ta": 27.11}, "method": "One cell of this glass, which learned potentials quenched from the melt and DFT then relaxed. One cell's values scatter about the glass's. Springs kept the hot anions from pairing. So fast a quench leaves more disorder than a real glass has, and the composition may really crystallise or unmix. VASP then calculated the cells in r²SCAN+rVV10 at one k-point, without spin. A cell counts as relaxed if no force is over 0.15 eV/Å. A learned potential proposes how the ions follow a strain or a field, and directions in which it slides are pinned. That can leave one cell's modulus a fifth too high. The moduli are Voigt's averages, an upper bound. Neighbours are counted within 1.32 times the cation's usual distance to its three nearest anions, and their means are over the cations. The mean bond length averages each kind of bond's median. The formation energy is from the elements' crystals and molecules, whose runs had their own cutoff and k-meshes, with no correction. The electrons' responses are plain r²SCAN's. The spectrum is of independent electrons on a finer mesh, with the empty bands raised by HSE06's shift. Tauc's line is fitted where α is 30,000 to 200,000 per cm, and no gap is given where it ends well below the cells' lowest transitions. The index is at 633 nm, from ε∞ in a finite field, with that spectrum's dispersion.", "check_against_measurements": {"summary": "Against measurements on dense films and bulk glasses of oxides and oxynitrides, this method's mean error, and its root-mean-square error in a change, were: density 1% low and 5% (45 cases); Young's modulus 18% low and 21% (29 cases); index 1% high and 3% (34 cases); dielectric constant κ 3% low and 37% (76 cases); Tauc gap 13% low and 23% (31 cases, and 1 with no value). Over amorphous materials of all sorts, they were 1% high and 2% for 50 bond lengths, and 1% high and 13% for 53 coordination numbers. No formation energy or thermal conductivity was compared.", "properties": {"density": {"bar": "met", "least_change_taken_as_resolved": "12%"}, "Young's modulus": {"bar": "missed, with an error in a change of 21% (23% among films), against a bar of 11% and 64% for predicting no change", "least_change_taken_as_resolved": "26%"}, "refractive index": {"bar": "missed, with an error in a change of 4.1% among films, against a bar of 3.5% and 19% for predicting no change", "least_change_taken_as_resolved": "7%"}, "dielectric constant κ": {"bar": "missed, with an error in a change of 37% (45% among films), against a bar of 15% and 90% for predicting no change", "least_change_taken_as_resolved": "57%"}, "Tauc gap": {"bar": "missed, with an error in a change of 23%, against a bar of 9% and 39% for predicting no change", "least_change_taken_as_resolved": "26%"}, "mean bond length": {"bar": "missed, with an error in a change of 2.7% among films, against a bar of 2% and 22% for predicting no change", "least_change_taken_as_resolved": "4%"}, "mean coordination number": {"bar": "missed, with an error in a change of 13% (15% among films), against a bar of 10% and 69% for predicting no change", "least_change_taken_as_resolved": "17%"}}}, "atoms_in_the_cell": {"Al": 2, "O": 73, "Ta": 28}, "density_g_per_cm3": 7.52, "youngs_modulus_gpa": 97.989, "mean_coordination": 5.667, "mean_bond_length_angstrom": 1.952, "formation_energy_ev_per_atom": -3.053, "static_dielectric_constant": 18.549, "refractive_index": 2.112, "tauc_gap_ev": 4.672, "bulk_modulus_gpa": 74.997, "shear_modulus_gpa": 38.21, "electronic_dielectric_constant": 4.28, "hse06_gap_between_levels_at_gamma_ev": 4.667, "failures": [], "structure_from_the_learned_potential": {"cubic_cell_side_angstrom": 11.248, "positions_angstrom": {"Al": [[9.786, 0.799, 2.004], [0.306, 8.013, 5.954]], "O": [[3.299, 10.457, 8.51], [0.98, 1.653, 10.442], [6.34, 3.805, 5.981], [0.774, 4.804, 2.342], [7.619, 0.285, 9.702], [5.354, 10.174, 9.989], [3.946, 4.376, 1.507], [2.822, 4.443, 7.962], [6.182, 3.402, 11.204], [6.25, 9.872, 3.977], [0.816, 6.182, 8.924], [1.136, 7.279, 1.217], [10.549, 10.848, 9.173], [8.249, 0.398, 1.235], [3.779, 7.891, 9.708], [5.432, 7.143, 4.337], [5.512, 0.893, 0.239], [8.662, 9.654, 8.177], [6.148, 1.163, 5.008], [11.068, 6.947, 4.248], [7.139, 6.061, 6.955], [8.056, 9.203, 11.183], [5.633, 5.85, 10.744], [4.24, 2.408, 6.34], [4.235, 8.153, 6.786], [10.869, 8.017, 10.521], [5.323, 2.072, 2.674], [2.152, 6.367, 6.358], [9.746, 8.945, 2.049], [9.089, 4.237, 6.417], [10.88, 4.873, 11.16], [9.306, 7.351, 8.422], [2.888, 6.0, 3.753], [3.456, 11.116, 5.439], [4.326, 1.524, 8.74], [9.774, 4.304, 3.562], [1.965, 2.555, 2.047], [8.272, 6.147, 4.65], [8.351, 4.384, 1.008], [0.09, 0.192, 1.422], [10.369, 9.296, 5.44], [2.481, 5.72, 10.936], [0.442, 4.32, 5.615], [0.433, 8.72, 7.649], [9.836, 6.478, 1.762], [8.309, 4.381, 9.237], [10.461, 0.903, 6.988], [6.089, 4.384, 3.71], [4.293, 7.565, 1.468], [0.392, 3.513, 8.21], [4.562, 5.566, 6.047], [9.675, 1.915, 9.188], [7.67, 1.99, 7.62], [2.696, 0.08, 2.523], [8.143, 6.619, 10.896], [9.617, 0.51, 3.729], [2.628, 10.877, 11.156], [3.401, 2.032, 11.229], [3.459, 3.331, 4.17], [10.178, 2.475, 1.6], [7.032, 7.552, 2.238], [0.903, 0.068, 4.848], [6.312, 8.131, 8.758], [5.828, 9.827, 1.399], [1.909, 8.556, 5.291], [5.828, 4.188, 8.483], [3.748, 8.847, 3.758], [1.788, 1.172, 7.536], [0.989, 9.306, 3.046], [10.83, 6.441, 6.608], [8.345, 11.211, 6.189], [7.289, 8.779, 6.067], [5.46, 10.587, 7.139]], "Ta": [[3.378, 7.223, 5.162], [6.519, 5.738, 5.01], [4.851, 2.702, 0.969], [10.348, 11.135, 5.315], [7.056, 10.813, 0.12], [4.634, 9.008, 8.373], [0.233, 1.736, 8.739], [7.648, 3.8, 7.535], [4.464, 4.109, 7.248], [6.626, 10.648, 5.641], [7.385, 4.897, 10.767], [0.634, 6.349, 10.788], [2.527, 4.295, 2.79], [5.28, 2.77, 4.449], [1.669, 0.991, 0.966], [10.111, 5.277, 5.131], [4.056, 6.696, 11.119], [8.816, 0.423, 8.246], [1.025, 5.148, 7.324], [7.702, 7.806, 7.591], [10.185, 4.285, 1.712], [3.492, 0.677, 7.145], [5.455, 8.633, 2.743], [10.403, 8.931, 8.91], [4.088, 0.338, 10.211], [8.496, 7.767, 1.126], [11.213, 7.848, 2.56], [2.335, 10.303, 4.01]]}}, "structure_relaxed_by_dft": {"cubic_cell_side_angstrom": 11.156, "positions_angstrom": {"Al": [[9.707, 0.625, 2.049], [0.552, 7.975, 6.216]], "O": [[3.329, 10.379, 8.463], [0.863, 1.653, 10.407], [6.253, 3.84, 6.045], [0.696, 4.531, 2.32], [7.524, 0.402, 9.664], [5.354, 10.087, 9.912], [3.77, 4.674, 1.48], [2.779, 4.514, 7.828], [5.839, 3.503, 0.15], [6.299, 9.807, 3.888], [0.436, 6.013, 8.822], [1.497, 6.989, 1.044], [10.429, 10.836, 9.213], [8.158, 0.327, 1.295], [3.571, 7.78, 9.834], [5.412, 7.088, 4.325], [5.376, 0.938, 0.296], [8.571, 9.613, 8.186], [6.195, 1.233, 4.949], [11.0, 6.735, 3.892], [7.167, 5.996, 6.968], [8.058, 9.186, 11.015], [5.305, 5.877, 10.699], [4.219, 2.456, 6.303], [4.209, 8.109, 6.86], [10.703, 7.94, 10.605], [5.104, 2.071, 2.681], [2.018, 6.567, 6.41], [9.799, 8.741, 2.019], [9.079, 4.175, 6.284], [10.863, 4.374, 10.97], [9.279, 7.332, 8.422], [2.77, 6.077, 3.824], [3.508, 0.089, 5.229], [4.437, 1.56, 8.59], [9.518, 4.364, 3.392], [2.41, 2.567, 1.884], [8.223, 6.217, 4.633], [8.17, 4.299, 0.814], [0.145, 0.133, 1.474], [10.431, 9.107, 5.549], [2.279, 5.409, 10.529], [0.495, 4.357, 5.451], [0.553, 8.688, 7.863], [10.052, 6.323, 1.241], [8.28, 4.373, 9.183], [10.445, 0.799, 6.956], [6.11, 4.351, 3.737], [4.228, 7.485, 1.626], [0.459, 3.416, 8.017], [4.521, 5.59, 6.081], [9.581, 2.018, 8.982], [7.518, 1.977, 7.51], [2.758, 0.073, 2.411], [7.838, 6.544, 10.729], [9.47, 0.274, 3.732], [2.577, 10.8, 10.994], [3.299, 2.069, 10.84], [3.389, 3.415, 4.201], [10.01, 2.306, 1.67], [7.15, 7.543, 2.151], [0.897, 0.057, 4.697], [6.231, 7.968, 8.777], [5.76, 9.714, 1.334], [1.967, 8.672, 5.327], [5.845, 4.261, 8.596], [3.843, 8.838, 3.868], [1.857, 1.088, 7.541], [1.244, 9.067, 2.889], [10.694, 6.468, 6.432], [8.317, 11.102, 6.162], [7.189, 8.716, 6.074], [5.37, 10.601, 6.996]], "Ta": [[3.426, 7.308, 5.224], [6.5, 5.712, 5.045], [4.439, 2.732, 1.041], [10.296, 10.923, 5.313], [6.935, 10.777, 0.143], [4.508, 8.802, 8.582], [0.254, 1.665, 8.642], [7.7, 3.814, 7.477], [4.484, 4.119, 7.298], [6.592, 10.581, 5.558], [7.033, 4.846, 10.543], [0.462, 6.042, 10.697], [2.444, 4.422, 2.89], [5.217, 2.77, 4.436], [1.684, 0.969, 0.915], [10.034, 5.316, 4.934], [3.681, 6.465, 0.139], [8.686, 0.495, 8.173], [0.961, 5.102, 7.213], [7.66, 7.79, 7.609], [9.938, 4.107, 1.546], [3.592, 0.663, 7.035], [5.5, 8.497, 2.691], [10.309, 8.91, 9.006], [4.067, 0.394, 10.059], [8.548, 7.708, 0.918], [0.187, 7.684, 2.332], [2.396, 10.262, 3.941]]}}, "run_times": ["melt and quench on the learned potential PET-MAD-S 1.6 (with VASP's single points, to correct its pressure), 6 runs (103 atoms): 6,768 to 9,051 s each on 4 vCPUs (AMD EPYC).", "r²SCAN+rVV10 relaxation in VASP, 6 runs (103 atoms): 595 to 1,066 s each on 16 vCPUs (AMD EPYC, Intel Xeon).", "r²SCAN response to a field in VASP, 4 runs (103 atoms): 1,440 to 2,618 s each on 16 vCPUs (AMD EPYC, Intel Xeon).", "r²SCAN+rVV10 force constants in VASP, 4 runs (103 atoms): 413 to 723 s each on 16 vCPUs (AMD EPYC, Intel Xeon).", "r²SCAN+rVV10 elastic constants in VASP, 6 runs (103 atoms): 792 to 1,484 s each on 16 vCPUs (AMD EPYC, Intel Xeon).", "HSE06 levels in VASP, 4 runs (103 atoms): 305 to 425 s each on 16 vCPUs (AMD EPYC, Intel Xeon).", "r²SCAN optical spectrum in VASP, 4 runs (103 atoms): 471 to 1,078 s each on 16 vCPUs (AMD EPYC, Intel Xeon)."]}